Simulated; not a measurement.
{"step": "H2O2* → 2 OH*", "covered_by": "(Cp)*, 3 in the cell, or 1.9 a nm²", "abbreviations": {"Cp": "cyclopentadienyl, C5H5"}, "face": "Rh(111)", "about": "Part of a network of reactions for the thermal atomic layer deposition of Rh on itself. The slab was cut from the crystal at rev-vdW-DF2's lattice (a = 3.811 Å), and is 6.6 Å thick, with its lowest 50% of atoms held. In rev-vdW-DF2's tests of this slab with Cl, CO and an adatom, a finer k-mesh than the energies' moved an energy of adsorption by up to 0.01 eV (0.6%), a wider cell (where the site was the same) by 0.04 eV (2.1%), and more held layers by 0.06 eV (3.0%), where the percentages are of those energies' mean size. The clean slab has no moment in rev-vdW-DF2, but r²SCAN+rVV10 has a magnetic state that is 3 meV an atom lower, which isn't used.", "method": "Plane-wave PAW DFT in our DFT code. rev-vdW-DF2 made the structures and vibrations, from starts that learned potentials proposed, and r²SCAN+rVV10, optB88-vdW and RPBE are single points on those structures. optB88-vdW is close kin to rev-vdW-DF2, so their agreement shows little. RPBE has no dispersion, so it binds large fragments too weakly, to the slab and to each other. A star marks what is adsorbed. Energies are electronic, with no zero-point energy unless they say so. PET-MAD ran with D3 dispersion. The slab is Rh100, with its lowest 50 atoms held, in a cell of 1.57 nm² by 22.5 Å, with a dipole correction. Its k-mesh is 2×2 shifted for structures and 3×3 for energies, which are extrapolated from a Gaussian smearing of 0.2 eV. Each energy had a search for lower electronic states. rev-vdW-DF2's also tested for a magnet, and the other methods have spin only where it found one. In a bond or a structure the slab's atoms are marked (s) and the layer's (l), and z is from the slab's highest atom under the layer alone. Atoms count as bonded within 1.22 times the sum of their covalent radii plus 0.1 Å, and hollows of different stacking aren't told apart. Wavenumbers are with the slab held still, so by the reduced mass the stretch of a bond to one of its atoms is too low, by up to about half where that atom is much the lighter. The layer is held still too, so the stretch of a heavy atom's bond to one of its light atoms can be several times too low. The layer's copies are spectators, and whatever the equation names is added to them. Every structure has that same count, which stay whole on the slab but are arranged anew, and its energy is taken against the layer alone, as its own search arranged it, which needn't be the lowest way. What is added can squeeze the spectators into the rest of a small cell, which can cost more than on a wide face at this coverage. Only a metal atom that is added, bare or in a complex, may bond to spectators, and not if one of its ligands is their like. Any other bond to one counts as another species, and so as another step. Whether such a layer would form, or last at a process's temperature, isn't tested here. Each reactant and product is at its lowest found, in a cell of its own with the whole layer.", "the_layer_alone_in_rev-vdW-DF2": {"copies_by_their_bonds": {"C to 1 Rh (×5)": 3}}, "search": "The learned potential PET-MAD began 18 scans and 40 guesses with the bonds half made, tried tops in 112 further arrangements of the spectators, and refined the lowest. DFT tried 3 of its lowest paths, and a lower one may exist. Moves between sites, of the spectators too, are taken to be faster than the step.", "known_errors": ["Against 15 barriers of small molecules on Ru, Rh, Ir and NiAl, derived from measurements (three are those of functionals that match molecular beams, one of them RPBE), the mean absolute error was 0.41 eV (46% of the mean size) in rev-vdW-DF2, 0.50 (55%) in r²SCAN+rVV10, 0.35 (39%) in optB88-vdW and 0.16 (18%) in RPBE. On average rev-vdW-DF2 put the 7 from the gas 0.56 eV (77%) too low, the 5 splittings on the surface 0.29 eV (31%) too low and the 3 recombinations 0.28 eV (22%) too high. In rev-vdW-DF2, 29 differences between them of over 0.2 eV (0.87 on average) were 58% off, and 86% had the right sign. So rev-vdW-DF2 missed our pass mark (0.2 eV and 25%, with differences under 50% off and 85% right in sign). RPBE met it. Trends between faces are barely tested. No measured case had a halogen, a precursor or a large ligand, or was on Mo or a silicide.", "That check is of clean faces. Among spectators only two values were checked, water's binding among O on Ru and CO's barrier to burning among O on Rh (with 0.44 of a layer, against the measured 0.5), and the mean absolute error was 0.18 eV (20% of the mean size) in rev-vdW-DF2, 0.33 (37%) in r²SCAN+rVV10, 0.18 (21%) in optB88-vdW and 0.27 (30%) in RPBE. These are too few for a pass.", "A lower arrangement may exist. A fragment that is no step's reactant has seldom had such a start.", "Of 161 random states and tops on covered faces, a search twice as long from another seed found one lower by over 0.1 eV for 29 (18%), by 1.12 eV at most, and only a higher one for 25. It found one for 1 of the 2 that had none.", "In 14 random cases with no spin in the narrower cells, VASP's r²SCAN+rVV10 gave the saddles' heights over their two ends within 0.008 eV of this program's on average (1.0% of their mean size), and 0.04 eV at worst."], "outcome": "The top is a saddle that was converged on DFT's forces, with a negative curvature along its mode. DFT relaxations from its two sides gave the structures before and after it. Those could stop at 0.05 eV/Å, so either may be a shelf and no true minimum.", "top_above_the_reactants_eV": {"covered": {"rev-vdW-DF2": 0.02, "r²SCAN+rVV10": 0.07, "optB88-vdW": 0.0, "RPBE": 0.04, "range": "0.07 eV, of values near zero (0.07 eV without RPBE)"}}, "top_above_the_free_molecule_eV": {"covered": {"rev-vdW-DF2": -0.7, "r²SCAN+rVV10": -0.78, "optB88-vdW": -0.76, "RPBE": 0.0, "range": "0.78 eV, 139% of their mean size (0.08 eV without RPBE)", "signs": "too near zero to tell"}, "clean": {"rev-vdW-DF2": -0.6, "r²SCAN+rVV10": -0.75, "optB88-vdW": -0.62, "RPBE": 0.03}}, "top_above_the_products_eV": {"covered": {"rev-vdW-DF2": 2.77, "r²SCAN+rVV10": 3.12, "optB88-vdW": 2.78, "RPBE": 2.48, "range": "0.64 eV, 23% of their mean size (0.35 eV without RPBE)"}, "clean": {"rev-vdW-DF2": 2.88, "r²SCAN+rVV10": 3.24, "optB88-vdW": 2.87, "RPBE": 2.46}}, "reaction_energy_eV": {"covered": {"rev-vdW-DF2": -2.75, "r²SCAN+rVV10": -3.05, "optB88-vdW": -2.78, "RPBE": -2.43, "range": "0.62 eV, 23% of their mean size (0.30 eV without RPBE)", "signs": "agree"}}, "rise_of_the_top_from_the_clean_face_eV": {"rev-vdW-DF2": -0.1, "r²SCAN+rVV10": -0.03, "optB88-vdW": -0.13, "RPBE": -0.03, "range": "0.10 eV, of values near zero (0.10 eV without RPBE)", "signs": "too near zero to tell"}, "rates": {"about": "By transition-state theory, at kT/h over the highest in free energy of the top and the two sides, with no tunnelling, diffusion or count of equivalent paths. Where two fragments meet, a constant is per site, and is to be multiplied by both coverages. The adsorbate's atoms vibrate harmonically on a rigid slab, with imaginary modes and those under 50 cm⁻¹ raised to that, which understates the entropy of what is loosely bound. They leave out the layer's own vibrations and the entropy of its arrangements.", "°C": [200, 300, 400], "forward": {"rev-vdW-DF2_zero_point_change_to_the_top_eV": -0.03, "rev-vdW-DF2_prefactor_over_the_top_at_300_°C_per_s": "6.5e+12", "log10_rate_constant_per_s": {"rev-vdW-DF2": [12.9, 12.9, 12.9], "r²SCAN+rVV10": [12.4, 12.5, 12.6], "optB88-vdW": [13.0, 13.1, 13.1], "RPBE": [12.7, 12.7, 12.8], "range": [0.6, 0.6, 0.5], "range_without_RPBE": [0.6, 0.6, 0.5]}}, "backward": {"rev-vdW-DF2_zero_point_change_to_the_top_eV": -0.03, "rev-vdW-DF2_prefactor_over_the_top_at_300_°C_per_s": "4.9e+13", "log10_rate_constant_per_s": {"rev-vdW-DF2": [-15.6, -10.4, -6.8], "r²SCAN+rVV10": [-19.3, -13.5, -9.4], "optB88-vdW": [-15.7, -10.5, -6.9], "RPBE": [-12.4, -7.8, -4.6], "range": [6.9, 5.7, 4.8], "range_without_RPBE": [3.7, 3.1, 2.6]}}, "from_the_gas": {"about": "Of an ideal gas that is trapped at every collision, and then either leaves or takes this step, on 15 sites a nm². It assumes a free way to where the path begins, which may be a ready hole in the layer, so the real chance may be orders of magnitude lower.", "collisions_per_site_and_s_at_10_Pa": [14000.0, 13000.0, 12000.0], "log10_chance_per_collision_if_the_way_in_is_free": {"rev-vdW-DF2": [0.0, 0.0, 0.0], "r²SCAN+rVV10": [0.0, 0.0, 0.0], "optB88-vdW": [0.0, 0.0, 0.0], "RPBE": [-3.0, -2.9, -2.8], "range": [3.0, 2.9, 2.8], "range_without_RPBE": [0.0, 0.0, 0.0]}}}, "in_rev-vdW-DF2": {"apart": {"H2O2*": "O to 1 Rh", "OH*": "O to 2 Rh"}, "along_the_path": {"before": {"eV_against_the_top_on_the_structures_mesh": -0.02, "parting_O1–O3_Å": 1.5, "bonded": "O to 1 Rh"}, "top": {"eV_against_the_top_on_the_structures_mesh": 0.0, "parting_O1–O3_Å": 1.62, "bonded": "O to 1 Rh"}, "after": {"eV_against_the_top_on_the_structures_mesh": -2.56, "parting_O1–O3_Å": 2.59, "bonded": "O to 1 Rh; O to 2 Rh"}}, "at_the_top": {"bonds_to_the_slab_Å": {"O3–Rh(s)": [2.13]}, "own_bonds_Å": {"O1–H2": 1.0, "O1–O3": 1.62, "O3–H4": 0.99}, "bader_charge_e": -0.21, "bader_charges_e": {"O1": -0.62, "H2": 0.5, "O3": -0.64, "H4": 0.55}, "work_function_eV": {"the_layer_alone": 4.02, "with_it": 4.22}, "wavenumbers_cm-1": "325i 67 81 145 173 350 379 579 1025 1193 3221 3430", "to_the_nearest_spectators_Å": ["O3–H(l) 2.42", "O1–H(l) 2.69", "H2–H(l) 3.02"], "structure_Å": "O1 0.00 0.00 2.83; H2 0.09 -0.58 2.03; O3 -0.05 1.40 2.00; H4 -1.02 1.57 2.09; Rh(s) 0.11 1.29 -0.12; H(l) 2.04 2.57 2.35; H(l) -2.46 -0.98 2.39; H(l) 1.35 -3.30 2.38"}}, "notes": ["Some of the clean face's values are from a cell of another width.", "On the clean face, the saddle's mode hardly changes the reacting O–O distance, so it's mainly another motion, such as a turn, a slide or an approach to the slab."], "doubts": ["The barrier to getting through the layer from the gas has no estimate here, and may be what limits this step."], "run_times": ["a search for a fragment's layers with the learned potential PET-MAD (160 atoms): 1,438 s on 16 vCPUs (AMD EPYC).", "anneals by molecular dynamics, and relaxations with a learned potential, and not DFT (130 atoms): 100 s on one shared H100.", "relaxations with a learned potential, and not DFT (130 atoms): 1 s on one shared H100.", "rev-vdW-DF2 relaxation of a slab in our DFT code, 4 runs (130 atoms): 118 to 147 s each on 16 vCPUs (AMD EPYC).", "rev-vdW-DF2 single point on a slab in our DFT code, with a search for lower electronic states, 4 runs (130 to 134 atoms): 82 to 1,104 s each on 16 vCPUs (AMD EPYC, Intel Xeon).", "a search for a fragment's poses with the learned potential PET-MAD (104 atoms): 312 s on 16 vCPUs (Intel Xeon).", "a search for a step's saddles with the learned potential PET-MAD, 2 runs (104 to 134 atoms): 2,040 to 3,807 s each on 16 vCPUs (AMD EPYC, Intel Xeon).", "a search for a fragment's poses among spectators with the learned potential PET-MAD (134 atoms): 523 s on 16 vCPUs (AMD EPYC).", "rev-vdW-DF2 search for a saddle and its ends in our DFT code, with the learned potential PET-MAD choosing the steps (134 atoms): 2,195 s on 16 vCPUs (Intel Xeon).", "r²SCAN+rVV10 single point on a slab in our DFT code, with a search for lower electronic states, 2 runs (130 to 134 atoms): 356 to 442 s each on 16 vCPUs (AMD EPYC).", "optB88-vdW single point on a slab in our DFT code, with a search for lower electronic states, 2 runs (130 to 134 atoms): 140 to 253 s each on 16 vCPUs (AMD EPYC, Intel Xeon).", "RPBE single point on a slab in our DFT code, with a search for lower electronic states, 2 runs (130 to 134 atoms): 117 to 123 s each on 16 vCPUs (AMD EPYC, Intel Xeon).", "rev-vdW-DF2 force constants of an adsorbate by finite differences in our DFT code (134 atoms): 2,343 s on 16 vCPUs (Intel Xeon)."]}